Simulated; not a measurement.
{"formula": "Ag(C2H6N2S)(CN)", "space_group": "P-1", "property": "large polarons", "method": {"name": "r²SCAN+rVV10, by Fröhlich's model and Feynman's solution of it, from the band masses, the Born charges and the vibrations at Γ, with the response to a field in r²SCAN", "program": "dft", "known_error": "In our tests on six simple semiconductors and halides, the electrons' coupling lay within 20% of the value that follows from measurements in five (listed by Devreese, arXiv:cond-mat/0004497) and was half of it in CuCl (whose measured phonon we took from memory), and holes, edges of d or f bands and compounds of Pb, Bi or Po weren't tested."}, "notes": ["Masses are in electron masses, at the polar phonons' energy from each band edge, and α is the Fröhlich coupling. The model leaves out short-range forces, which can trap a carrier whatever its α.", "Here k is in the reciprocal vectors of the cell that is given.", "The remaining notes are on the crystal's structure and ground state.", "r²SCAN+rVV10 puts Cu's and Ag's filled d levels too high, so such a compound's gap is typically 0.6 to 1.1 eV too narrow, and can close."], "caution": "Some of these results are doubtful; see the notes after them.", "structure": {"cell": {"a": 3.979, "b": 9.26, "c": 9.59, "alpha": 115.69, "beta": 98.68, "gamma": 94.2}, "sites": [["Ag", "2i", 0.2078, 0.1416, 0.0207], ["C", "2i", 0.1232, 0.1192, 0.2231], ["C", "2i", 0.3102, 0.5852, 0.3804], ["C", "2i", 0.4184, 0.7202, 0.217], ["N", "2i", 0.0903, 0.1186, 0.3416], ["N", "2i", 0.2546, 0.6018, 0.2357], ["N", "2i", 0.3623, 0.1614, 0.6632], ["H", "2i", 0.1526, 0.473, 0.3578], ["H", "2i", 0.0964, 0.5115, 0.1385], ["H", "2i", 0.2401, 0.6876, 0.4776], ["H", "2i", 0.2428, 0.0701, 0.6786], ["H", "2i", 0.2993, 0.1577, 0.5541], ["H", "2i", 0.5798, 0.577, 0.4156], ["S", "2i", 0.3329, 0.7119, 0.0309]], "relaxed_in": "r²SCAN+rVV10", "starting_structure": "a measured one from the Crystallography Open Database"}, "values": {"electron_frohlich_coupling": 4.02, "electron_polaron_binding_meV": 114, "electron_polaron_mass_m_e": 5.7, "hole_frohlich_coupling": 4.01, "hole_polaron_binding_meV": 121, "hole_polaron_mass_m_e": null, "mean_longitudinal_polar_phonon_meV": 28}, "ground_state": {"method": "r²SCAN+rVV10", "program": "dft", "energy_above_hull_meV_per_atom": 170, "magnetic_order": "none"}, "notes_on_the_results": {"notes": ["ε∞ is 3.19 and ε₀ is 4.72, and 1/ε∞ − 1/ε₀, as a mean over directions, is 0.102. The longitudinal polar modes that screen most lie between 8 and 144 meV. One mean stands for them only roughly.", "Electrons, at the zone-boundary point k = (0, 0, 0.5): the conductivity mass is 1.8, and α uses ⟨√m⟩² = 2.1. Summed over the polar modes, α is 4.02, and with a mean phonon of 27 meV the length √(ħ/2mω) is 8.2 Å. The polaron is bound by 114 meV, and its mass is 5.7. With the band's anisotropy, the coupling adds to the polaron's mass, to first order, as α = 4.92 would in a round band. By direction and band, the masses run from about 0.85 to 8.9 or more, so one mass stands for them only roughly. The band is no ellipsoid, and by a rough estimate its warping could change the polaron's mass by a tenth to a fifth.", "Holes, at Γ: the conductivity mass is 1.6, and α uses ⟨√m⟩² = 2.5. Summed over the polar modes, α is 4.01, and with a mean phonon of 29 meV the length √(ħ/2mω) is 7.3 Å. The polaron is bound by 121 meV, and its mass is 8.8. With the band's anisotropy, the coupling adds to the polaron's mass, to first order, as α = 6.74 would in a round band. By direction and band, the masses run from about 0.58 to 30 or more, so one mass stands for them only roughly. The polaron's mass counts as no value, since at so strong a coupling it rises steeply with any error in α, and the carrier may trap itself.", "Each band within 0.12 eV of an edge is calculated out to 0.4 Å⁻¹ from it, and interpolated smoothly between the calculated directions. The conductivity mass is from the carriers' mean squared speed in those bands, by Boltzmann's weights. Their kT is set to two fifths of the phonons' energy, so that a parabolic band's current would be carried at that energy.", "For the coupling and the range of masses, a band is taken as a parabola in each direction, which understates α and the polaron's mass where it flattens further out. Where it doesn't reach the phonons' energy, the parabola is fitted where it comes nearest to that, and is rough. In the coupling, a split-off band counts by its Boltzmann factor at 300 K, or is left out if it's over 0.04 eV away and flat in some direction. A polaron's mass is the conductivity mass times the factor that Feynman's whole solution gives for the ellipsoid that best fits its band.", "The lowest vibration at Γ, at 21 cm⁻¹, is too near zero to tell whether the crystal would distort.", "The remaining notes are on the crystal's structure and ground state.", "Its volume ends 7% smaller than in the measured structure from which it began. The calculation leaves out thermal and zero-point expansion."]}, "run_times": {"this_property": ["r²SCAN+rVV10 finite-difference Γ-point phonons with their ground state (28 atoms, 40 k-points): 10 min on 16 vCPUs (Intel Xeon).", "r²SCAN DFPT permittivity and Born charges with their ground state (28 atoms, 40 k-points, further k-points of its own for the field's response): 46 s on 16 vCPUs (Intel Xeon).", "r²SCAN+rVV10 single point with band energies, 2 runs (28 atoms, 40 k-points, bands at 189 k-points): 7 to 25 s each on 16 vCPUs.", "Together these used 3.1 vCPU-hours."]}}